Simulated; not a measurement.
{"material": "amorphous Ta₈₄Si₁₆ oxide", "nominal_atomic_percent": {"O": 70.76, "Si": 4.68, "Ta": 24.56}, "how_its_cells_were_made": "The learned potential PET-MAD-S 1.6 cooled 6 melts of about 98 atoms (starting temperature 4100 to 4400 K) at 90 to 98 K/ps, with its pressure corrected to DFT's, to 45% of their starting temperature, and then to 300 K in a few ps. VASP, in r²SCAN+rVV10 without spin, then relaxed each glass's atoms and volume at 0 K. Springs kept the hot anions from pairing. So fast a quench leaves more disorder than a real glass has, and the composition may really crystallise or unmix.", "cell": "Number 2 of 6. One cell's values scatter about the glass's.", "atoms_in_the_cell": {"O": 68, "Si": 4, "Ta": 24}, "structure": {"method": "A learned potential's quench, last relaxed in r²SCAN+rVV10 by our DFT code.", "cubic_cell_side_angstrom": 11.32, "positions_angstrom": {"O": [[1.08, 6.24, 8.25], [6.9, 6.56, 8.63], [7.98, 5.29, 10.47], [1.8, 4.75, 5.72], [2.36, 5.49, 10.54], [4.9, 5.0, 10.0], [4.83, 8.92, 4.24], [0.2, 10.81, 11.16], [10.07, 7.23, 10.4], [10.16, 1.65, 11.21], [9.1, 5.62, 5.35], [9.18, 5.39, 7.95], [6.89, 8.69, 10.06], [3.61, 9.78, 0.21], [0.51, 6.22, 0.88], [6.38, 6.81, 3.34], [1.01, 7.44, 3.22], [1.37, 8.09, 10.23], [6.43, 3.75, 7.75], [1.54, 10.06, 4.54], [0.66, 3.13, 7.9], [8.58, 3.34, 3.92], [6.19, 10.82, 1.07], [1.42, 2.29, 5.34], [4.62, 7.71, 10.44], [8.5, 8.09, 5.6], [10.71, 9.82, 5.95], [9.77, 3.35, 6.37], [9.82, 11.24, 8.99], [11.18, 11.1, 2.45], [2.98, 2.51, 3.24], [5.51, 5.89, 1.07], [5.49, 0.79, 7.57], [6.62, 6.02, 6.03], [9.14, 2.46, 9.0], [5.65, 8.56, 1.53], [0.41, 9.59, 8.09], [2.96, 10.52, 7.05], [5.15, 0.29, 10.3], [4.87, 2.09, 1.09], [7.89, 0.59, 10.5], [8.93, 8.17, 8.2], [6.11, 0.53, 3.57], [8.93, 0.37, 4.06], [3.85, 10.93, 2.73], [5.88, 8.36, 6.66], [3.06, 1.79, 8.13], [6.57, 2.9, 10.44], [7.77, 7.25, 0.86], [10.08, 9.03, 3.5], [6.89, 2.13, 5.34], [7.33, 9.58, 3.69], [2.06, 1.07, 0.82], [2.45, 10.97, 9.66], [3.9, 7.05, 7.99], [0.4, 2.46, 2.4], [4.09, 2.82, 5.89], [8.49, 10.54, 6.56], [3.93, 6.42, 5.37], [3.19, 4.53, 7.78], [1.9, 4.97, 2.84], [2.98, 6.86, 1.47], [1.81, 7.87, 6.25], [10.91, 4.66, 9.83], [7.55, 1.81, 1.71], [10.93, 4.27, 4.17], [4.83, 9.68, 8.93], [1.52, 9.32, 1.51]], "Si": [[1.55, 6.37, 2.12], [9.29, 1.13, 9.94], [9.55, 4.12, 4.97], [6.39, 7.08, 1.74]], "Ta": [[3.94, 6.22, 11.28], [6.55, 4.5, 9.49], [9.8, 9.81, 7.75], [5.47, 7.26, 5.01], [7.71, 1.65, 3.62], [2.3, 3.07, 6.88], [5.35, 9.69, 10.98], [3.83, 0.11, 8.51], [6.46, 1.34, 0.2], [8.88, 9.78, 4.77], [8.25, 6.6, 6.73], [0.15, 1.0, 1.14], [2.45, 6.08, 6.96], [5.43, 7.94, 8.4], [1.71, 9.73, 10.96], [3.49, 1.29, 2.02], [1.25, 3.46, 3.8], [8.24, 7.17, 10.31], [0.57, 6.23, 10.25], [5.62, 10.09, 2.97], [5.68, 2.38, 6.66], [10.24, 3.79, 8.22], [1.39, 9.61, 6.44], [0.59, 9.32, 3.12]]}}, "density": {"method": "The volume that VASP's r²SCAN+rVV10 gave after the learned potential's quench.", "known_error": "It was 4% from the measured density (root mean square) in 45 oxide glasses and dense films.", "g_per_cm3": 6.35}, "thermal_conductivity": {"method": "Calculated by the harmonic theory of Allen and Feldman, in r²SCAN+rVV10 without spin, by our plane-wave PAW DFT code. That relaxed the cell's atoms again at its volume, to 0.003 eV/Å, and found its force constants by perturbation theory, at 500 eV and Γ. They were interpolated to 4×4×4 wavevectors, with the long-ranged forces of the Born charges. A mode's diffusivity sums its couplings to the others by the heat flux, and we gave that sum's delta function a Gaussian's standard deviation of 1.2 meV, which is four spacings of the lower half of the modes. The modes have Bose–Einstein statistics, and the structure is frozen at every temperature. Anharmonicity, the long free paths of sound waves, any electrons' heat and a film's interfaces are left out.", "known_error": "It usually reads low, and it failed its check on films. For about 55 bulk oxide glasses at room temperature, it gave a median 0.8 of the measured value, and 0.65 to 1.1 for eight in ten. About a quarter of those were measured as diffusivities, which we multiplied by our own heat capacities. For 19 oxide and nitride films the median was 0.8 too, but that range was 0.5 to 1.6, and it predicted the changes between one laboratory's films no better than assuming none. In–Zn and In–Ga–Zn oxides read 0.45 to 0.75, and no oxide of Hf or Zr could be checked. Other temperatures are nearly unchecked, and the cold values can be much lower still, as Si₃N₄'s was at 100 K.", "cautions": ["Some of these results are doubtful; see the notes after them."], "at_300_k_w_per_m_k": 0.583, "along_x_y_and_z_at_300_k_w_per_m_k": [0.541, 0.604, 0.605], "by_temperature_w_per_m_k": {"100 K": 0.333, "150 K": 0.428, "200 K": 0.494, "250 K": 0.544, "300 K": 0.583, "400 K": 0.637, "500 K": 0.671, "600 K": 0.692}, "notes_on_the_results": {"cautions": ["In this cell, some interpolated modes away from Γ are imaginary, and are left out."]}}, "dielectric_response": {"method": "Perturbation theory in r²SCAN+rVV10 by our DFT code, on a shifted 2×2×2 mesh, with the ions' part from the harmonic modes at Γ. One soft mode can dominate that part in a cell.", "known_error": "These weren't themselves checked against measurements. In 356 oxide cells both constants were a median 2% above those of a method in VASP, whose static constant erred by about 25% against measured oxides. That one was 1.6 to 1.8 times too high for five of nine films with much La or Zr, and only 0.4 to 0.6 of the four highest measured constants, those of Nb₂O₅, SrTa₂O₆, LaLuO₃ and a bismuth borate.", "electronic_dielectric_constant": 3.7, "static_dielectric_constant": 14.4, "mean_born_charges_e": {"O": -2.33, "Si": 4.26, "Ta": 5.9}}, "run_times": ["r²SCAN+rVV10 relaxation, perturbation theory with a field and Allen–Feldman sums in our DFT code (96 atoms): 599 s on 16 vCPUs (AMD EPYC)."]}